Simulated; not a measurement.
{"material": "amorphous Si₉₀N₁₀ at 2.263 g/cm³", "family": "covalent amorphous films", "design": {"base": "Si", "second": "N", "second_percent": 10, "third": null, "third_percent": 0, "fourth": null, "fourth_percent": 0, "packing": 94}, "nominal_atomic_percent": {"N": 10.0, "Si": 90.0}, "method": "One cell of this glass, which learned potentials quenched from the melt and DFT then relaxed. One cell's values scatter about the glass's. Springs hindered gas molecules from forming while it was hot, and where there is Si they also hinder any O from bonding to C or H. The density is an input. So fast a quench leaves far more dangling bonds than a real film has, and the composition may really crystallise or unmix. VASP then calculated the cells in r²SCAN+rVV10 at one k-point, without spin. A cell counts as relaxed if no force is over 0.15 eV/Å. A learned potential proposes how the ions follow a strain or a field, and directions in which it slides are pinned. That can leave one cell's modulus a fifth too high. The moduli are Voigt's averages, an upper bound. Neighbours are counted within 0.4 Å of the sum of their covalent radii but not across four-membered rings, and their means are over the atoms other than hydrogen. The mean bond length averages each kind of bond's median, and leaves out bonds to hydrogen. The formation energy is from the elements' crystals and molecules, whose runs had their own cutoff and k-meshes, with no correction. The electrons' responses are plain r²SCAN's. The spectrum is of independent electrons on a finer mesh, with the empty bands raised by HSE06's shift. The index is at 633 nm, from ε∞ in a finite field, with that spectrum's dispersion. A defect's absorption can pull a cell's index below √ε∞.", "check_against_measurements": {"summary": "Against measurements on deposited films, at their measured densities, this method's mean error, and its root-mean-square error in a change, were: Young's modulus 15% high and 31% (9 cases, and 4 with no value); index 31% high and 76% (10 cases, and 7 with no value); dielectric constant κ 4% low and 23% (13 cases, and 1 with no value). Over amorphous materials of all sorts, they were 1% high and 2% for 50 bond lengths, and 1% high and 13% for 53 coordination numbers. The index did no better than predicting no change. No formation energy or thermal conductivity was compared.", "properties": {"Young's modulus": {"bar": "missed, with an error in a change of 31%, against a bar of 22% and 143% for predicting no change", "least_change_taken_as_resolved": "37%"}, "dielectric constant κ": {"bar": "missed, with an error in a change of 23%, against a bar of 15% and 40% for predicting no change", "least_change_taken_as_resolved": "27%"}, "mean bond length": {"bar": "missed, with an error in a change of 2.7% among films, against a bar of 2% and 22% for predicting no change", "least_change_taken_as_resolved": "4%"}, "mean coordination number": {"bar": "missed, with an error in a change of 13% (15% among films), against a bar of 10% and 69% for predicting no change", "least_change_taken_as_resolved": "17%"}}, "failed": {"refractive index": "an error in a change of 76%, against a bar of 3.5% and 18% for predicting no change"}}, "atoms_in_the_cell": {"N": 10, "Si": 90}, "density_g_per_cm3": 2.263, "youngs_modulus_gpa": 120.502, "mean_coordination": 3.88, "mean_bond_length_angstrom": 2.3, "formation_energy_ev_per_atom": 0.084, "pressure_gpa": -3.489, "bulk_modulus_gpa": 70.921, "shear_modulus_gpa": 49.515, "hse06_gap_between_levels_at_gamma_ev": 0.307, "failures": ["It gave no response to a field. Its gap in r²SCAN is under 0.25 eV, which is too narrow for a finite field."], "structure_from_the_learned_potential": {"cubic_cell_side_angstrom": 12.509, "positions_angstrom": {"N": [[0.478, 11.661, 0.313], [6.627, 3.852, 8.572], [6.301, 1.863, 2.691], [0.306, 1.903, 3.021], [4.317, 2.65, 0.807], [9.191, 4.949, 9.027], [4.583, 12.202, 2.03], [2.084, 12.202, 3.413], [5.058, 4.369, 2.791], [3.334, 2.041, 2.991]], "Si": [[5.298, 1.136, 10.63], [0.474, 10.78, 11.25], [3.503, 11.247, 3.079], [8.648, 0.909, 11.983], [9.205, 10.21, 4.504], [7.789, 8.189, 4.83], [1.967, 5.195, 6.94], [8.446, 0.634, 8.302], [11.045, 6.675, 4.695], [2.988, 0.67, 10.968], [7.974, 8.424, 10.51], [12.423, 8.581, 11.697], [10.353, 5.795, 11.809], [8.232, 5.211, 0.051], [9.309, 5.466, 7.368], [4.612, 8.723, 0.212], [5.169, 3.087, 11.833], [7.616, 3.146, 11.713], [2.576, 5.907, 11.613], [9.151, 3.507, 5.923], [4.048, 7.384, 3.414], [11.074, 7.045, 7.132], [9.519, 1.135, 6.208], [7.53, 6.961, 6.905], [2.541, 2.308, 9.375], [1.828, 4.828, 2.998], [8.029, 12.241, 4.946], [0.811, 8.426, 1.589], [0.409, 2.154, 8.452], [0.574, 11.492, 3.928], [11.036, 10.245, 5.972], [1.312, 7.3, 10.086], [2.574, 11.104, 10.11], [12.322, 10.733, 1.741], [8.903, 8.658, 1.426], [1.859, 1.193, 2.58], [10.886, 4.327, 4.493], [5.773, 8.84, 3.916], [0.751, 9.589, 5.303], [10.498, 9.282, 8.005], [3.881, 5.68, 8.302], [6.464, 2.066, 8.618], [2.315, 6.349, 4.692], [3.582, 4.237, 10.286], [7.67, 4.509, 9.786], [10.007, 8.113, 11.846], [0.514, 7.703, 3.96], [3.635, 3.588, 2.198], [6.833, 6.382, 11.055], [6.682, 3.468, 5.59], [7.199, 11.072, 8.144], [9.077, 7.079, 3.278], [1.426, 0.714, 0.293], [3.183, 1.49, 7.229], [8.101, 5.109, 2.363], [9.509, 0.392, 1.644], [11.87, 4.735, 0.687], [6.075, 11.865, 6.208], [4.7, 1.423, 2.068], [2.795, 9.672, 6.676], [2.421, 11.714, 7.807], [4.526, 10.45, 5.107], [6.011, 5.006, 7.336], [3.078, 9.073, 1.98], [6.488, 3.523, 3.256], [6.529, 10.353, 10.312], [9.961, 0.588, 10.062], [5.439, 5.948, 2.14], [11.399, 11.224, 9.483], [6.185, 11.584, 1.508], [4.807, 6.446, 12.362], [0.442, 3.236, 4.185], [0.19, 12.4, 7.864], [10.778, 4.778, 9.763], [12.35, 2.502, 12.346], [5.455, 1.595, 6.583], [8.204, 8.87, 8.208], [11.352, 1.914, 1.928], [11.634, 12.478, 5.77], [10.313, 3.987, 2.307], [7.474, 0.534, 2.812], [4.306, 9.513, 10.445], [1.432, 2.918, 6.404], [6.669, 12.165, 11.787], [1.217, 6.043, 1.09], [0.144, 5.935, 8.475], [11.347, 2.509, 10.17], [6.492, 9.278, 1.621], [3.247, 8.069, 8.745], [9.958, 10.61, 2.19]]}}, "structure_relaxed_by_dft": {"cubic_cell_side_angstrom": 12.509, "positions_angstrom": {"N": [[0.495, 11.667, 0.312], [6.638, 3.855, 8.543], [6.301, 1.872, 2.686], [0.3, 1.916, 3.011], [4.331, 2.664, 0.806], [9.188, 4.953, 9.026], [4.588, 12.203, 2.048], [2.089, 12.226, 3.434], [5.055, 4.38, 2.777], [3.329, 2.055, 2.98]], "Si": [[5.3, 1.147, 10.613], [0.49, 10.782, 11.245], [3.503, 11.253, 3.097], [8.647, 0.9, 11.978], [9.225, 10.2, 4.519], [7.79, 8.181, 4.816], [1.971, 5.187, 6.958], [8.44, 0.612, 8.313], [11.044, 6.692, 4.663], [3.003, 0.68, 10.977], [7.959, 8.422, 10.514], [12.406, 8.586, 11.701], [10.364, 5.788, 11.814], [8.249, 5.185, 0.045], [9.29, 5.465, 7.358], [4.595, 8.737, 0.225], [5.181, 3.091, 11.827], [7.609, 3.126, 11.706], [2.567, 5.912, 11.593], [9.137, 3.506, 5.93], [4.017, 7.403, 3.402], [11.058, 7.028, 7.113], [9.512, 1.133, 6.221], [7.526, 6.968, 6.886], [2.546, 2.303, 9.373], [1.831, 4.846, 3.02], [8.033, 12.233, 4.95], [0.816, 8.424, 1.593], [0.416, 2.153, 8.44], [0.579, 11.515, 3.942], [11.061, 10.237, 5.982], [1.292, 7.293, 10.069], [2.577, 11.124, 10.108], [12.326, 10.766, 1.749], [8.894, 8.653, 1.426], [1.864, 1.202, 2.578], [10.891, 4.333, 4.513], [5.762, 8.836, 3.918], [0.766, 9.593, 5.296], [10.495, 9.268, 8.007], [3.881, 5.682, 8.318], [6.475, 2.06, 8.602], [2.321, 6.356, 4.725], [3.575, 4.223, 10.284], [7.665, 4.51, 9.782], [9.998, 8.105, 11.853], [0.523, 7.701, 3.955], [3.634, 3.602, 2.19], [6.836, 6.376, 11.067], [6.671, 3.46, 5.576], [7.191, 11.049, 8.171], [9.071, 7.065, 3.262], [1.442, 0.733, 0.297], [3.205, 1.482, 7.234], [8.136, 5.082, 2.345], [9.507, 0.394, 1.649], [11.884, 4.728, 0.699], [6.091, 11.843, 6.22], [4.701, 1.428, 2.068], [2.796, 9.667, 6.678], [2.423, 11.716, 7.804], [4.533, 10.457, 5.117], [5.992, 5.015, 7.314], [3.063, 9.103, 1.999], [6.481, 3.537, 3.243], [6.506, 10.359, 10.34], [9.965, 0.575, 10.06], [5.393, 5.978, 2.116], [11.416, 11.213, 9.465], [6.194, 11.589, 1.523], [4.791, 6.455, 12.342], [0.445, 3.248, 4.195], [0.192, 12.395, 7.844], [10.772, 4.772, 9.768], [12.352, 2.489, 12.329], [5.471, 1.577, 6.572], [8.201, 8.852, 8.213], [11.342, 1.911, 1.921], [11.625, 12.482, 5.761], [10.329, 3.988, 2.326], [7.476, 0.542, 2.826], [4.286, 9.523, 10.476], [1.438, 2.905, 6.397], [6.654, 12.176, 11.802], [1.225, 6.037, 1.093], [0.126, 5.919, 8.464], [11.348, 2.496, 10.148], [6.489, 9.278, 1.625], [3.243, 8.067, 8.771], [9.963, 10.604, 2.186]]}}, "run_times": ["melt and quenches on learned NEPs in LAMMPS, and an anneal on PET-MAD-S 1.6, 6 runs (100 atoms): 2,478 to 3,132 s each on 4 vCPUs (AMD EPYC, Intel Xeon).", "r²SCAN+rVV10 relaxation in VASP, 6 runs (100 atoms): 254 to 1,495 s each on 16 vCPUs (AMD EPYC, Intel Xeon).", "a step, with no result, 4 runs: 72 to 100 s each on 16 vCPUs (AMD EPYC, Intel Xeon).", "r²SCAN+rVV10 elastic constants in VASP, 6 runs (100 atoms): 699 to 1,389 s each on 16 vCPUs (AMD EPYC, Intel Xeon).", "HSE06 levels in VASP, 4 runs (100 atoms): 93 to 334 s each on 16 vCPUs (AMD EPYC, Intel Xeon).", "r²SCAN optical spectrum in VASP, 4 runs (100 atoms): 391 to 582 s each on 16 vCPUs (AMD EPYC, Intel Xeon)."]}